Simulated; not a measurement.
{"formula": "Ta4Nb4Tc", "space_group": "I4/mmm", "property": "optical response and colour of a metal", "method": {"name": "r²SCAN", "program": "dft", "known_error": "In our tests on 21 metals, its reflectance near 633 nm missed the measured one by 4 percentage points in the median, but by 19 to 28 in copper, TiN and AuAl₂, and in an earlier test by 38 in VN."}, "notes": ["The spectrum is that of independent particles, without local fields or spin–orbit coupling. The free electrons' damping isn't calculated, but taken as 0.1 eV. The transitions between bands are smeared by 0.1 eV, and their lifetimes, which would smooth peaks and dips, are left out.", "A reflectance is a flat surface's at normal incidence, and the colour is that of its mirror reflection in daylight. They and ε are means over polarisations. The film is free-standing and has that mean ε, and the sunlight is AM1.5G. The sphere is far smaller than the wavelength, and a value for a range is a mean over photon energy.", "The lowest plasmon is taken as the first energy at which ε₁ rises through zero with an ε₂ under 2, or under 5 if that zero is sharp. The strongest peak of energy loss can lie far higher. Over 8 eV ε₁ often grazes zero, so the plasmon can be many eV wide, and another zero could have counted. Its energy hasn't been tested against measurement."], "structure": {"cell": {"a": 9.851, "c": 3.243}, "sites": [["Ta", "8h", 0.3387, 0.3387, 0], ["Nb", "8i", 0.3341, 0, 0], ["Tc", "2a", 0, 0, 0]], "relaxed_in": "r²SCAN", "starting_structure": "a calculated one from the Alexandria database"}, "values": {"unscreened_plasma_energy_of_free_electrons_eV": 6.07, "least_unscreened_plasma_energy_over_polarisations_eV": 5.19, "polarisation_of_plasmon_and_onset": "along c", "lowest_plasmon_eV": 14.12, "interband_onset_eV": null, "reflectance_percent": {"450 nm": 56, "550 nm": 53, "633 nm": 53, "650 nm": 53}, "permittivity_at_633_nm": {"ε1": 0.74, "ε2": 20}, "interband_ε2": {"0.5 eV": 111, "0.75 eV": 54, "1 eV": 25, "1.25 eV": 18, "1.5 eV": 17, "2 eV": 20, "3 eV": 21, "5 eV": 18}, "colour_CIELAB": {"L*": 78, "a*": 1, "b*": -3, "C*": 3}, "sunlight_absorbed_by_an_opaque_piece_percent": 34, "daylight_through_a_10_nm_film_percent": 21, "width_of_hyperbolic_range_eV": 0.0, "absorption_of_a_small_sphere_in_water_um2_per_um3": {"400 to 700 nm": 12, "700 to 1350 nm": 5.1}, "mean_interband_ε2_from_800_to_2500_nm": 38}, "ground_state": {"method": "r²SCAN", "program": "dft", "energy_above_hull_meV_per_atom": 10, "magnetic_order": "none"}, "notes_on_the_results": {"notes": ["The free electrons' plasma energy is 6.07 eV (5.2 across c and 7.5 along c). The plasmon is given for light polarised along c, where the crystal conducts best. That polarisation's ε₁ first rises through zero at 1.84 eV, but with an ε₂ of 18 that is too damped to count as a plasmon. The lowest zero that is sharp, or has little loss, is the plasmon at 14.12 eV.", "Up to 8 eV, the mean ε₂ of the transitions between bands has local peaks of 24 at 2.7 eV and 18 at 5.0 eV. For light polarised along c, the ε₂ of the transitions between bands is already over 1 at 0.3 eV, the lowest energy that is looked at, so no onset is given. A clear window, in which it stays under 1 just above the plasmon, is looked for only where the plasmon lies under 5 eV.", "The absorption of a small sphere of it in water has no strong, clear peak between 0.5 and 5 eV, but rises to 30 μm² per μm³ by 5 eV. The sphere's plasmon needs ε₁ near −3.5 and a small ε₂.", "From 4.03 eV to 4.41 eV, ε₁ is negative for one polarisation and positive for another, and that is the widest of several such stretches. But to count as hyperbolic it has to be larger in size than ε₂ in both, and no such range is 0.05 eV wide. Within that stretch it comes nearest at 4.37 eV, where ε is 0.42 + 15i across c and −0.32 + 13i along c."]}, "run_times": {"this_property": ["r²SCAN single point with independent-particle optics (9 atoms, 375 k-points, 154 bands, k·p interpolation between the k-points): 2.1 min on 4 vCPUs (Intel Xeon)."]}}